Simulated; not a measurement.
{"property": "capture of carriers at a defect's level", "host": "hafnon, HfSiO₄", "formula": "HfSiO4", "space_group": "I4_1/amd", "defect": "Ni on a site of Hf", "symbol": "Ni_Hf", "level": "(-1/-2)", "series": ["Capture at the levels of Ni_Hf in hafnon, HfSiO₄", "Capture at the (-1/-2) level of Ni_Hf in hafnon, HfSiO₄, alone and with a neighbouring defect", "Capture at the (-1/-2) level of defects on a site of Hf in hafnon, HfSiO₄", "Capture at the (-1/-2) level of Ni on a cation's site, in several hosts"], "method": "Every value is calculated by DFT, and not measured, in our plane-wave PAW DFT code. Each is under its method's name: the screened hybrid HSE06; DD-r²SCAN, which is r²SCAN with a share of 1/ε∞ = 0.269 of unscreened exact exchange; the middle-range hybrid HISS; or plain r²SCAN, whose gap is too narrow. The cell has 180 sites, on r²SCAN's lattice, with one mean-value k-point and smooth cutoffs centred on 510 eV (HSE06 and HISS) and 540 eV (DD-r²SCAN and r²SCAN). Each charge's start came from a search of many sites, shapes and spins in r²SCAN and HSE06. HSE06 relaxed those starts. To find two states that a downhill path joins, one charge's structure is then given the other charge and relaxed. Each method relaxed both states at those spins, and followed each along the line through the minima, with closed shells kept unpolarised. Lower electronic states were searched for at both minima's structures, and not at the other points. The points take a looser SCF tolerance than the default, which moved a test's energy by under 0.2 meV. Where the carrier leaves its orbital on the defect, the difference of the two curves is extended as a straight line. Levels have Kumagai and Oba's correction (Phys. Rev. B 89, 195205), and count from that method's own band edges. The ions beyond the cell are added, as a second vibration that a point charge displaces, to the relaxation energies, Huang–Rhys factors, light, barriers and cross-sections. Cross-sections follow Alkauskas, Yan and Van de Walle (Phys. Rev. B 90, 075202), on each method's anharmonic curves. All take HSE06's electron–phonon coupling with the bands within 26 meV of the edge, uncorrected for the cell's charge, and a point charge's Sommerfeld factor at HSE06's harmonic mean mass. That analysis is by our own code. There is no spin–orbit coupling, dispersion term, vibrational entropy or narrowing of the gap by vibrations.", "lab_check": {"result": "This kind missed most of the marks that were set before it was compared with measurements. Only its levels passed. The figures are HSE06's, mostly for Si, Ge and GaN, and no gate oxide or silicon nitride was checked.", "levels": "Passed in HSE06 and DD-r²SCAN, and missed in the other two. 55 of 57 were found, and missed by 0.13 eV on average (10% of the gap), and by up to 0.67. DD-r²SCAN's missed by 0.13, HISS's by 0.18 and r²SCAN's by 0.28. Differences within a host missed by 0.14 eV, which is 90% of their mean size, though those over 0.2 eV had the right sign in 93% of pairs. The only three in oxides (Ga₂O₃ and ZnO) were all about 0.4 eV too shallow (34 to 71% of their depth). HSE06's gaps of GaN and AlN are 8% too narrow, and the other hybrids' 5 to 16% too wide. Oxides' gaps may be further off.", "relaxation_energies": "Missed. 20 were too large by 0.17 eV on average (53% of the measured mean), as an offset and not a factor, and the other hybrids' were larger still. In GaN about 0.07 eV of that comes from how the measured ones are defined. Changes within a host were good to 28%, and those over 0.1 eV had the right sign in 96% of pairs. Ten phonon energies were 37% too low, largely as they leave out the ions beyond the cell.", "light": "Missed. All 16 energies were too low, by 0.45 eV on average (17%; DD-r²SCAN's missed by 12% and HISS's by 11%) and by up to 1.3 in ZnO, though changes over 0.2 eV within a host all had the right sign. Ten widths in GaN were within 11% on average, but their order was unreliable.", "cross_sections": "Missed badly. 30 of 44 got a value. The 16 that release under three times their relaxation energy were off by a median factor of 10, and by up to 10⁵. The other 14 were off by a median factor of about 6,000, and by up to 10¹⁰ or more, nearly all too low, as were all 7 at attractive centres.", "barriers": "Missed. The cross-sections' own had a value for only 11, which missed by 0.02 eV on average, or as much as their size. Of the 16 classical barriers on the curves, 8 were under 0.1 eV, and the rest were 0.12 to 2.3 eV. So a high barrier or a small cross-section here doesn't show that the real capture is slow."}, "known_error": "A random sample, of 69 levels of 25 defects, was repeated in HSE06 in a cell about twice as large, at one k-point. In gaps over 2 eV the levels moved by 0.3% of the gap on average, the relaxation energies by 1.5% of their mean and the barriers by 5% of theirs. In narrower gaps those were 1.3%, 7% and 27%, the last mostly in a few cases. Cross-sections typically moved under twofold, but at worst by over 10⁵ (in Ge). By the later, fuller set of those repeats, about one in nine distances between the minima, and one in seven Huang–Rhys factors, moved by 10% or more. Searching 26 crossings in all coordinates changed their barriers by about 20% of their mean, and lowered 5 by over 0.1 eV. In a small cell, VASP's HSE06 repeated 172 sums of the two relaxation energies to 0.3% of their mean in the wider gaps, and to 0.5% in the narrower. In one more it ended in another electronic state, and was 55% higher. A barrier that rests on an extended curve is rough. Searching 47 defects again, with three times the random moves, found a state that was over 0.1 eV lower at 5 of their 154 stable charges (3%), all in oxides.", "definitions": "Q is the mass-weighted distance along the straight line from the higher charge's minimum (x = 0) to the lower's (x = 1). A charge's relaxation energy is its energy at the other's structure above its own minimum. Its phonon energy is from the cell's curvature along Q about that minimum, and its Huang–Rhys factor counts the phonons in its relaxation. A barrier on the curves is the least classical energy at which the two states meet, with the carrier at its band's edge. Tunnelling or a crossing off the line can make a real activation energy far lower, and a repulsive centre's field adds to it. Marcus's is (released − λ)²/4λ, for the mean relaxation energy λ, where the two are within twofold. A capture is inverted if it releases more than the final charge's relaxation energy. Light's energies are vertical ones, between the level and that band's edge. They're given where they lie in the gap and both charges keep the carrier on the defect, and don't show that it glows. A width is at half height, for a Gaussian. It takes one vibration along the line for all those in the cell, and so is narrower than they would give wherever soft and stiff ones both take part. A cross-section is for direct capture by many phonons alone, into one final structure, and is the coefficient over √(3kT/m), with the density-of-states mass. It leaves out capture through excited or hydrogen-like states, other vibrations, Auger capture and light, so a real one can be far larger. The carrier is taken to be in its band, though many oxides trap holes by themselves. A host's atom between the sites, with an empty site beside it, has sometimes just swung aside by about 1 Å, with its bonds whole. A small v is a vacancy.", "notes_with_values_in_HSE06_unless_they_name_another_method": ["Some of these results are doubtful; see the notes after them."], "band_gap_eV": {"HSE06": 7.24, "DD-r²SCAN": 8.59, "HISS": 8.21, "r²SCAN": 5.99}, "level_above_valence_band_eV": {"HSE06": 1.65, "DD-r²SCAN": 2.07, "HISS": 1.85, "r²SCAN": 1.31}, "distance_between_the_minima_u½Å": {"HSE06": 2.24, "DD-r²SCAN": 1.52, "HISS": 1.52, "r²SCAN": 2.34}, "longest_move_of_an_atom_Å": {"HSE06": 0.25, "DD-r²SCAN": 0.1, "HISS": 0.11, "r²SCAN": 0.25}, "part_of_each_relaxation_energy_from_ions_beyond_the_cell_eV": 0.31, "states": [{"charge": -1, "net_spin_μB": 3, "structure_in_HSE06": "One Ni lies on an 8-fold site of Hf, with 7 O at 1.98 to 2.35 Å.", "relaxation_energy_eV": {"HSE06": 0.88, "DD-r²SCAN": 0.9, "HISS": 0.93, "r²SCAN": 0.8}, "phonon_energy_meV": {"HSE06": 33, "DD-r²SCAN": 47, "HISS": 49, "r²SCAN": 30}, "Huang_Rhys_factor": {"HSE06": 20.0, "DD-r²SCAN": 16.0, "HISS": 16.0, "r²SCAN": 20.0}}, {"charge": -2, "net_spin_μB": 2, "structure_in_HSE06": "One Ni lies 0.33 Å from an 8-fold site of Hf, with 6 O at 2.07 to 2.20 Å.", "relaxation_energy_eV": {"HSE06": 1.03, "DD-r²SCAN": 0.93, "HISS": 0.95, "r²SCAN": 0.97}, "phonon_energy_meV": {"HSE06": 34, "DD-r²SCAN": 47, "HISS": 48, "r²SCAN": 31}, "Huang_Rhys_factor": {"HSE06": 25.0, "DD-r²SCAN": 16.0, "HISS": 17.0, "r²SCAN": 25.0}}], "electron_capture": {"reaction": "Ni_Hf(-1) + e⁻ → Ni_Hf(-2)", "centre": "repulsive", "energy_released_eV": {"HSE06": 5.6, "DD-r²SCAN": 6.51, "HISS": 6.35, "r²SCAN": 4.68}, "barrier_rests_on_an_extended_curve_in": "HSE06 and r²SCAN", "barrier_on_the_curves_eV": {"HSE06": "over 2.5", "DD-r²SCAN": "over 2.5", "HISS": "over 2.5", "r²SCAN": "over 2.5"}, "Marcus's_barrier_eV": {"HSE06": "over 2.5", "DD-r²SCAN": "over 2.5", "HISS": "over 2.5", "r²SCAN": "over 2.5"}, "emitted_light_eV": {"HSE06": 4.57, "DD-r²SCAN": 5.59, "HISS": 5.4, "r²SCAN": 3.72}, "its_width_at_0_K_eV": {"HSE06": 0.57, "DD-r²SCAN": 0.57, "HISS": 0.58, "r²SCAN": 0.54}, "absorbed_light_that_frees_the_carrier_eV": {"HSE06": 6.47, "DD-r²SCAN": 7.41, "HISS": 7.28, "r²SCAN": 5.48}, "doubts_on_the_cross_section": "In HSE06 the capture releases over three times its relaxation energy, where one vibration gives far too little, and other routes usually take over. A point charge overstates the repulsion of so heavy or weakly screened a carrier.", "direct_multiphonon_cross_section_at_300_K_cm²": {"HSE06": "under 1e-24", "DD-r²SCAN": "under 1e-24", "HISS": "under 1e-24", "r²SCAN": "under 1e-24"}, "in_HSE06": {"coupling_eV_per_u½Å": 0.0063, "coupling_taken_at": "Ni_Hf(-2)", "Sommerfeld_factor_at_300_K": 8.7e-05}}, "hole_capture": {"reaction": "Ni_Hf(-2) + h⁺ → Ni_Hf(-1)", "centre": "attractive", "energy_released_eV": {"HSE06": 1.65, "DD-r²SCAN": 2.07, "HISS": 1.85, "r²SCAN": 1.31}, "barrier_rests_on_an_extended_curve_in": "DD-r²SCAN and r²SCAN", "Marcus's_barrier_eV": {"HSE06": 0.13, "DD-r²SCAN": 0.37, "HISS": 0.22, "r²SCAN": 0.05}, "emitted_light_eV": {"HSE06": 0.77, "DD-r²SCAN": 1.17, "HISS": 0.93, "r²SCAN": 0.51}, "its_width_at_0_K_eV": {"HSE06": 0.49, "DD-r²SCAN": 0.55, "HISS": 0.56}, "absorbed_light_that_frees_the_carrier_eV": {"HSE06": 2.68, "DD-r²SCAN": 3.0, "HISS": 2.81, "r²SCAN": 2.28}, "doubts_on_the_cross_section": "The coupling along the line is very weak, as it is where symmetry forbids it, so other vibrations, or a band just past the edge, may carry the capture. An attractive centre often captures much faster through its hydrogen-like states.", "direct_multiphonon_cross_section_at_300_K_cm²": {"HSE06": 8.2e-20, "DD-r²SCAN": 1.3e-21, "HISS": 2.2e-20, "r²SCAN": 8.2e-19}, "its_range_among_the_hybrids_in_decades": 1.8, "in_HSE06": {"coupling_eV_per_u½Å": 0.0001, "coupling_taken_at": "Ni_Hf(-1)", "Sommerfeld_factor_at_300_K": 42.0, "coefficient_at_300_K_cm³_per_s": 5.1e-13, "cross_section_cm²": {"150 K": 9.1e-20, "450 K": 1e-19}, "its_activation_energy_near_300_K_eV": 0.01}}, "agreement_between_methods": {"the_level_lies": {"in the gap's lower half": "HSE06, DD-r²SCAN, HISS and r²SCAN"}, "the_lower_barrier_on_the_curves_is": {"the hole's": "HSE06, DD-r²SCAN, HISS and r²SCAN"}, "the_electron's_capture_is": {"inverted": "HSE06, DD-r²SCAN, HISS and r²SCAN"}, "the_hole's_capture_is": {"inverted": "HSE06, DD-r²SCAN, HISS and r²SCAN"}, "range_of_λ_among_the_hybrids_as_percent_of_its_mean": 4}, "atoms_in_HSE06": {"orbital_that_takes_the_carrier": "By Löwdin's projections at x = 0.5 and one k-point, which can make like atoms differ, it has 80% on Ni1 (mostly d) and 6% on O7 (mostly p), and 0% on the half of the atoms that is furthest from the defect.", "bonds_and_near_distances_that_change_most_Å_from_-1_to_-2": ["O7–Ni1 2.348 → 2.761", "O3–Ni1 2.098 → 2.200", "O2–Ni1 2.098 → 2.200", "Hf1–O7 2.088 → 1.995", "O1–Ni1 1.983 → 2.070", "O6–Ni1 2.129 → 2.070"], "columns": "atom | place at x = 0, in Å from the defect's middle | move to x = 1, in Å | moments at x = 0 and 1, in μB | Bader charges likewise", "nearest_atoms": ["Ni1 | 0.00 0.00 0.00 | 0.00 -0.10 -0.13 | 2.18 1.78 | 1.75 1.45", "O1 | 0.00 1.97 -0.21 | 0.00 0.00 0.02 | 0.08 0.03 | -1.49 -1.53", "O2 | -2.02 -0.10 0.56 | -0.07 0.00 0.01 | 0.09 0.02 | -1.49 -1.53", "O3 | 2.02 -0.10 0.56 | 0.07 0.01 0.01 | 0.09 0.02 | -1.49 -1.53", "O4 | -1.21 -0.07 -1.74 | -0.05 -0.03 -0.10 | 0.15 0.04 | -1.45 -1.53", "O5 | 1.21 -0.07 -1.74 | 0.05 -0.03 -0.10 | 0.15 0.04 | -1.45 -1.53", "O6 | 0.00 -2.12 -0.18 | 0.00 -0.05 -0.02 | 0.05 0.03 | -1.51 -1.53", "O7 | 0.00 1.07 2.09 | 0.00 0.14 0.21 | 0.09 0.00 | -1.49 -1.54", "O8 | 0.00 -1.46 2.33 | 0.00 0.05 -0.03 | 0.00 0.00 | -1.54 -1.54", "Hf1 | 0.00 3.12 1.67 | 0.00 -0.02 0.00 | 0.00 0.00 | 2.85 2.84"]}, "curves_in_HSE06": {"columns": "x | Q in u½Å | the cell's energy in eV above its own minimum, of Ni_Hf(-1) | of Ni_Hf(-2). Brackets mark a point that the curve leaves out, as one charge's electrons are changing their state there or before it, and a dash one that wasn't obtained.", "points": ["-1.57 | -3.51 | 2.684 | –", "-1.25 | -2.79 | 1.465 | (3.783)", "-0.89 | -1.98 | 0.648 | 2.878", "-0.48 | -1.06 | 0.166 | 1.660", "0.00 | 0.00 | 0.000 | 0.725", "0.25 | 0.56 | 0.040 | 0.399", "0.50 | 1.12 | 0.153 | 0.174", "0.75 | 1.68 | 0.333 | 0.043", "1.00 | 2.24 | 0.571 | 0.000", "1.45 | 3.24 | 1.137 | 0.133", "1.96 | 4.38 | (1.780) | 0.591", "2.49 | 5.57 | – | 1.392", "3.05 | 6.83 | – | 2.593"]}, "repeats": {"HSE06_in_96_sites_at_one_k_point": {"level_above_valence_band_eV": 1.6, "distance_u½Å": 2.2, "relaxation_energies_eV": [0.87, 1.04], "barriers_eV": {"electron": "over 2.5", "hole": 0.2}, "sum_of_that_cell's_own_two_relaxation_energies_at_those_structures_eV": {"HSE06 in our DFT code": 1.159, "HSE06 in VASP 6.6.1, at 600 eV": 1.163}}}, "host_crystal": {"primitive_cell_Å": ["3.2906 3.2906 2.9854", "-3.2906 -3.2906 2.9854", "3.2906 -3.2906 -2.9854"], "supercell_matrix": [[3, 1, 1], [-1, 0, 2], [-2, -3, -2]], "nearest_image_Å": 13.7, "means_over_directions_in_r²SCAN": {"optical_permittivity": 3.72, "static_permittivity": 11.6, "mean_longitudinal_optical_phonon_meV": 95}, "masses_of_one_band_and_valley_in_HSE06": {"electron": {"density_of_states": 6.1, "harmonic_mean": 2.6}, "hole": {"density_of_states": 3.6, "harmonic_mean": 2.3}}}, "notes_on_the_results": {"notes_with_values_in_HSE06_unless_they_name_another_method": ["In HSE06, DD-r²SCAN, HISS and r²SCAN a second electron changes its orbital between the two states, so a real capture probably passes through an excited state."]}, "run_times": ["HSE06 relaxation and search for lower electronic states in our DFT code, 3 runs (180 atoms): 40 to 84 s each on one H100.", "HSE06 in our DFT code: both charges' relaxations, the points of both curves, and the searches for lower electronic states, 2 runs (96 to 180 atoms): 170 to 534 s each on one H100.", "HSE06 relaxation of the perfect supercell, and band edges in the primitive cell, in our DFT code (180 atoms): 23 s on one H200.", "HSE06 electron–phonon couplings with the band edges in our DFT code (180 atoms): 363 s on one H100.", "DD-r²SCAN in our DFT code: both charges' relaxations, the points of both curves, and the searches for lower electronic states (180 atoms): 580 s on one H100.", "DD-r²SCAN relaxation of the perfect supercell, and band edges in the primitive cell, in our DFT code (180 atoms): 21 s on one H200.", "HISS in our DFT code: both charges' relaxations, the points of both curves, and the searches for lower electronic states (180 atoms): 416 s on one H100.", "HISS relaxation of the perfect supercell, and band edges in the primitive cell, in our DFT code (180 atoms): 57 s on one H200.", "r²SCAN in our DFT code: both charges' relaxations, the points of both curves, and the searches for lower electronic states (180 atoms): 2,092 s on 32 vCPUs (AMD EPYC 9755).", "r²SCAN relaxation of the perfect supercell, and band edges in the primitive cell, in our DFT code (180 atoms): 29 s on 32 vCPUs (AMD EPYC).", "HSE06 relaxation of the perfect supercell, and band edges in the primitive cell, in our DFT code (96 atoms): 12 s on one H100."]}